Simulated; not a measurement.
{"material": "GaN with In on 33.3% of the cation sites, as a (0001) film at -3% biaxial strain", "wanted": "its permittivity, stiffness and piezoelectric constants", "series": ["GaN with 16 X on cation sites, in a cell of 48 formula units, as a film at -3% strain: the element X changes", "GaN with n In on cation sites, in a cell of 48 formula units, as a film at -3% strain: the number n changes", "GaN with 16 In on cation sites, in a cell of 48 formula units, as a film: the strain changes"], "method": "Plane-wave PAW DFT in our DFT code, at 0 K, in a neutral periodic cell of 48 formula units, Ga32In16N48, with a smooth cutoff centred at 570 eV (510 in HSE06). Structures were searched with the learned potential PET-MAD, and relaxed on the forces of r²SCAN+rVV10. The cations are in one fixed quasi-random arrangement. The film is a bulk cell with no surfaces, whose plane is held at this strain from the same composition's stress-free wurtzite phase (positive is tensile). Its height is free. Values in r²SCAN, PBEsol and LDA are each relaxed again in that functional, on its own lattice. Gaps are between the last filled and the first empty level on four k-points that include Γ, after a search for lower electronic states, and HSE06's are on the r²SCAN+rVV10 structures. Optical permittivities and Born charges are by perturbation theory, on k-points that our DFT code refines. The ions' harmonic response, the stiffness and the Berry phases are by finite differences on a shifted 2×2×2 k-mesh.", "definitions": "Permittivities are relative and at fixed strain, stiffnesses are at fixed field, and piezoelectric constants are the proper ones. All are those of one domain, with no part from moving walls, hopping defects or a change of phase. Axis 3 is c, from a cation to the anion that it bonds along c, and the tensors are averaged about it. d33f = e33/C33 and e31f = e31 − e33·C13/C33 are a clamped film's, kt² = e33²/(e33² + ε₀·ε33·C33), and the sound speed is the longitudinal one at open circuit. Stiffnesses are the slopes of the stress in the strained state, and C13 is that of σ3. The effective polar frequency is that at which one vibration with all the Born charges' strength would give the ions' part of the permittivity. The shifts are means along axis 3, for a field or a strain along it, and linearity is tested only there. Coordinations are Hoppe's effective ones.", "known_errors": ["Mean errors of r²SCAN+rVV10 against measurements at room temperature, with marks that were set beforehand: undoped wurtzites' stiffness, 5% on 15 values (mark 10%); undoped wurtzites' piezoelectric constants, 17% on 6 values (mark 20%); undoped wurtzites' static permittivity, 8% on 5 values (mark 15%); d33 in wurtzite alloys other than AlScN, 57% on 4 values (mark 30%), which misses; their gain in d33, 37% on 6 changes with doping (mark 50%); wurtzites' optical permittivity, 12% on 11 values (mark 10%) and 37% on 5 changes with doping (mark 50%), which misses.", "For GaN alone, the sizes were off by these amounts: static permittivity +0 to +1% (2 values); stiffness −2 to +5% (5 values); optical permittivity +1% (1 value).", "Most alloys' measured values are films' or resonators', and laboratories differ by up to about half, so that error may not all be the method's. Strained films, GaN's piezoelectric constants and hosts other than AlN, GaN and ZnO weren't checked against measurements.", "Against denser k-meshes, in three alloys, the semilocal permittivities, stiffnesses and e33 moved by 0.2% at most, and the shears' e by under 2%.", "In 8 polar cells VASP, along our DFT code's patterns of shifts, differed on average by 12.6% in the ions' part of ε33, 1.2% in e33 and 0.3% in C33.", "In 12 nitride alloys, the standard deviation between two or three quasi-random arrangements was 0 to 8% in e33, 1 to 12% in d33f and 0 to 5% in ε33."], "phases": {"wurtzite": {"static_permittivity_33": {"r²SCAN+rVV10": 11.4, "r²SCAN": 11.52, "PBEsol": 12.26, "LDA": 11.67}, "static_permittivity_11": {"r²SCAN+rVV10": 9.98, "r²SCAN": 10.02, "PBEsol": 10.8, "LDA": 10.31}, "optical_permittivity_33": {"r²SCAN+rVV10": 6.37, "r²SCAN": 6.36, "PBEsol": 7.05, "LDA": 6.77}, "optical_permittivity_11": {"r²SCAN+rVV10": 5.91, "r²SCAN": 5.9, "PBEsol": 6.62, "LDA": 6.31}, "e33_C_per_m2": {"r²SCAN+rVV10": 0.61, "r²SCAN": 0.54, "PBEsol": 0.56, "LDA": 0.63}, "e31_C_per_m2": {"r²SCAN+rVV10": -0.78, "r²SCAN": -0.76, "PBEsol": -0.77, "LDA": -0.8}, "e15_C_per_m2": {"r²SCAN+rVV10": -0.54, "r²SCAN": -0.51, "PBEsol": -0.5, "LDA": -0.54}, "d33f_pm_per_V": {"r²SCAN+rVV10": 1.57, "r²SCAN": 1.42, "PBEsol": 1.51, "LDA": 1.59}, "e31f_C_per_m2": {"r²SCAN+rVV10": -0.96, "r²SCAN": -0.91, "PBEsol": -0.93, "LDA": -0.99}, "thickness_coupling_kt2_percent": {"r²SCAN+rVV10": 0.9, "r²SCAN": 0.8, "PBEsol": 0.8, "LDA": 1.0}, "C33_GPa": {"r²SCAN+rVV10": 390, "r²SCAN": 384, "PBEsol": 371, "LDA": 398}, "C11_GPa": {"r²SCAN+rVV10": 341, "r²SCAN": 339, "PBEsol": 324, "LDA": 343}, "C12_GPa": {"r²SCAN+rVV10": 165, "r²SCAN": 161, "PBEsol": 155, "LDA": 167}, "C13_GPa": {"r²SCAN+rVV10": 114, "r²SCAN": 110, "PBEsol": 107, "LDA": 117}, "C44_GPa": {"r²SCAN+rVV10": 69, "r²SCAN": 70, "PBEsol": 66, "LDA": 70}, "sound_speed_along_c_km_per_s": {"r²SCAN+rVV10": 7.61, "r²SCAN": 7.57, "PBEsol": 7.43, "LDA": 7.6}, "gap_eV": {"r²SCAN+rVV10": 1.3, "r²SCAN": 1.31, "PBEsol": 0.9, "LDA": 1.06, "HSE06": 2.14}, "lattice_constants_A": {"r²SCAN+rVV10": [3.197, 5.447], "r²SCAN": [3.204, 5.457], "PBEsol": [3.2, 5.456], "LDA": [3.17, 5.41]}, "what_explains_them_in_r²SCAN+rVV10": {"c_over_a": 1.704, "mean_u": 0.3682, "least_and_most_buckling_of_a_column_A": [0.59, 0.81], "volume_per_cation_site_A3": 24.1, "density_g_per_cm3": 6.805, "by_element": {"Ga": {"coordination": 4.0, "bond_A": 1.933, "bader_charge_e": 1.67, "born_charge_11_33_e": [2.64, 2.84], "shift_against_N_pm_per_MV_per_cm": 0.22, "shift_against_N_pm_per_percent_of_strain": 0.56}, "In": {"coordination": 4.0, "bond_A": 2.103, "bader_charge_e": 1.57, "born_charge_11_33_e": [2.76, 2.93], "shift_against_N_pm_per_MV_per_cm": 0.26, "shift_against_N_pm_per_percent_of_strain": 1.29}, "N": {"coordination": 3.8, "bond_A": 1.972, "bader_charge_e": -1.63, "born_charge_11_33_e": [-2.68, -2.87]}}, "mean_stress_in_the_plane_GPa": -12.2, "effective_polar_frequency_11_33_per_cm": [550, 530], "ions'_part_of_the_permittivity_33": {"linear": 5.03, "between fields of ±1 MV/cm": 5.03}, "with_the_ions_clamped": {"e33_C_per_m2": -0.94, "C33_GPa": 456}, "ions'_part_of_e33_C_per_m2": {"linear": 1.56, "between strains of ±0.5%": 1.56}}}}, "changes": {"from": "GaN with In on 33.3% of the cation sites, as a (0001) film at 0% biaxial strain", "the wurtzite phase's static permittivity along c": {"r²SCAN+rVV10": -0.45, "r²SCAN": -0.44, "PBEsol": -0.54, "LDA": -0.48, "methods_agree_on_the_sign": "yes"}, "the wurtzite phase's e33, in C/m²": {"r²SCAN+rVV10": -0.37, "r²SCAN": -0.37, "PBEsol": -0.35, "LDA": -0.35, "methods_agree_on_the_sign": "yes"}, "the wurtzite phase's d33 with its plane clamped, in pm/V": {"r²SCAN+rVV10": -1.42, "r²SCAN": -1.4, "PBEsol": -1.41, "LDA": -1.33, "methods_agree_on_the_sign": "yes"}, "the wurtzite phase's thickness coupling kt², in %": {"r²SCAN+rVV10": -1.8, "r²SCAN": -1.6, "PBEsol": -1.5, "LDA": -1.6, "methods_agree_on_the_sign": "yes"}, "the wurtzite phase's C33, in GPa": {"r²SCAN+rVV10": 62, "r²SCAN": 60, "PBEsol": 58, "LDA": 63, "methods_agree_on_the_sign": "yes"}}, "r²SCAN+rVV10_structure_of_the_wurtzite_phase": {"cell_A": [[9.59, 0.0, 0.0], [0.0, 11.073, 0.0], [0.0, 0.0, 10.894]], "fractional_positions": {"Ga": "0.9977 0.0084 0.9956; 0.1638 0.2469 0.9984; 0.9972 0.1618 0.2454; 0.9946 0.0066 0.4987; 0.1573 0.2504 0.4999; 0.9954 0.1677 0.7481; 0.1597 0.4135 0.7499; 0.9962 0.6718 0.2587; 0.1595 0.9241 0.2513; 0.9929 0.4982 0.5079; 0.9936 0.6665 0.7442; 0.1579 0.9201 0.7500; 0.3309 0.1671 0.2549; 0.5048 0.4124 0.2490; 0.5079 0.2502 0.4909; 0.3343 0.4957 0.0008; 0.5037 0.7457 0.9947; 0.5049 0.9197 0.2544; 0.5099 0.7523 0.5045; 0.5064 0.9141 0.7452; 0.8316 0.2474 0.9916; 0.6712 0.1631 0.2559; 0.6726 0.9990 0.4988; 0.8334 0.2478 0.5024; 0.6721 0.1629 0.7404; 0.8330 0.4144 0.7456; 0.6649 0.5006 0.9948; 0.8376 0.9211 0.2555; 0.6720 0.5006 0.5038; 0.8322 0.7520 0.5028; 0.6730 0.6688 0.7456; 0.8371 0.9194 0.7422", "In": "0.1645 0.4116 0.2522; 0.9969 0.4933 0.9952; 0.1589 0.7532 0.0041; 0.1610 0.7542 0.5006; 0.3345 0.9951 0.0071; 0.5046 0.2518 0.0100; 0.3365 0.0027 0.4970; 0.3315 0.1657 0.7470; 0.5066 0.4133 0.7510; 0.3379 0.6700 0.2462; 0.3368 0.4954 0.5006; 0.3333 0.6707 0.7565; 0.6688 0.9992 0.0014; 0.8308 0.4116 0.2551; 0.8316 0.7535 0.9992; 0.6664 0.6681 0.2546", "N": "0.9971 0.0009 0.1791; 0.1642 0.2349 0.1788; 0.9952 0.1686 0.4293; 0.1502 0.4136 0.4447; 0.9991 0.0057 0.6794; 0.1512 0.2531 0.6789; 0.9989 0.1716 0.9302; 0.1783 0.4075 0.9309; 0.9974 0.5152 0.1873; 0.1537 0.7597 0.1993; 0.9849 0.6582 0.4368; 0.1511 0.9292 0.4268; 0.9974 0.4999 0.6884; 0.1519 0.7572 0.6939; 0.9968 0.6630 0.9175; 0.1532 0.9268 0.9270; 0.3346 0.0000 0.2046; 0.5028 0.2439 0.2043; 0.3307 0.1848 0.4338; 0.5188 0.4136 0.4287; 0.3328 0.9834 0.6911; 0.5133 0.2410 0.6685; 0.3263 0.1707 0.9395; 0.4998 0.4259 0.9416; 0.3448 0.4905 0.1799; 0.5052 0.7680 0.1708; 0.3483 0.6755 0.4406; 0.5163 0.9116 0.4324; 0.3209 0.4929 0.6918; 0.5136 0.7527 0.6815; 0.3392 0.6606 0.9511; 0.5017 0.9030 0.9222; 0.6699 0.0006 0.1977; 0.8321 0.2367 0.1748; 0.6723 0.1633 0.4355; 0.8321 0.4127 0.4498; 0.6696 0.9984 0.6802; 0.8339 0.2496 0.6823; 0.6734 0.1702 0.9187; 0.8174 0.4083 0.9259; 0.6578 0.4953 0.1730; 0.8432 0.7606 0.1936; 0.6699 0.6652 0.4486; 0.8362 0.9164 0.4371; 0.6799 0.5072 0.6808; 0.8342 0.7544 0.6828; 0.6593 0.6603 0.9255; 0.8462 0.9256 0.9195"}}, "run_times": ["one phase's search with PET-MAD, and its r²SCAN+rVV10 relaxations in our DFT code (96 atoms): 181 s on 4 vCPUs (AMD EPYC).", "one phase's search with PET-MAD, and its r²SCAN+rVV10 relaxations in our DFT code (96 atoms): 119 s on 8 vCPUs (AMD EPYC).", "one phase's r²SCAN+rVV10 relaxations in our DFT code as a clamped film, with starts and steps from PET-MAD (96 atoms): 78 s on 8 vCPUs (AMD EPYC).", "r²SCAN+rVV10 relaxations and responses to fields and strains, for 1 phase, in our DFT code (96 atoms): 121 s on one H100.", "the phases relaxed again in r²SCAN, in our DFT code, with steps from PET-MAD (96 atoms): 56 s on 8 vCPUs (AMD EPYC).", "r²SCAN relaxations and responses to fields and strains, for 1 phase, in our DFT code (96 atoms): 87 s on one H100.", "the phases relaxed again in PBEsol, in our DFT code, with steps from PET-MAD (96 atoms): 59 s on 8 vCPUs (AMD EPYC).", "PBEsol relaxations and responses to fields and strains, for 1 phase, in our DFT code (96 atoms): 72 s on one H100.", "the phases relaxed again in LDA, in our DFT code, with steps from PET-MAD (96 atoms): 41 s on 8 vCPUs (AMD EPYC).", "LDA relaxations and responses to fields and strains, for 1 phase, in our DFT code (96 atoms): 66 s on one H100.", "HSE06 single points in our DFT code, with a search for lower electronic states (96 atoms): 28 s on one H100."]}